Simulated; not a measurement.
{"formula": "AgP15", "space_group": "P-1", "property": "point defect", "of": {"defect": "Se on P's site", "site": ["P", "2i", 0.3667, 0.5488, 0.6286]}, "method": {"name": "HSE06 supercell at one k-point, with the atoms held where r²SCAN+rVV10 left them after a search in PBEsol, and corrected for its size", "program": "VASP 6.6.1, with our DFT code for the band gap and the permittivities, and pydefect 0.10.1 for the correction", "known_error": "Twenty donors' levels were 0.13 eV from measured ones on average, but the eight deeper than 0.1 eV were 0.3 off and the worst 1.2."}, "notes": ["Only the nearest neighbours are listed, so longer bonds may be left out.", "The remaining notes are on the crystal's structure and ground state.", "The gap in r²SCAN+rVV10 is typically 20 to 30% too narrow, by our tests."], "caution": "Some of these results are doubtful; see the notes after them.", "structure": {"cell": {"a": 6.986, "b": 8.995, "c": 11.19, "alpha": 100.17, "beta": 99.12, "gamma": 106.04}, "sites": [["Ag", "2i", 0.1678, 0.2754, 0.5006], ["P", "2i", 0.0398, 0.8372, 0.3475], ["P", "2i", 0.0568, 0.4525, 0.2275], ["P", "2i", 0.1099, 0.2362, 0.8538], ["P", "2i", 0.1206, 0.6519, 0.6434], ["P", "2i", 0.1682, 0.8271, 0.0722], ["P", "2i", 0.1813, 0.4949, 0.9027], ["P", "2i", 0.1966, 0.0773, 0.1479], ["P", "2i", 0.2446, 0.6856, 0.3464], ["P", "2i", 0.2684, 0.0797, 0.3506], ["P", "2i", 0.2797, 0.8825, 0.7758], ["P", "2i", 0.3667, 0.5488, 0.6286], ["P", "2i", 0.4111, 0.7758, 0.21], ["P", "2i", 0.459, 0.5674, 0.8262], ["P", "2i", 0.449, 0.9979, 0.651], ["P", "2i", 0.4857, 0.177, 0.095]], "relaxed_in": "r²SCAN+rVV10", "starting_structure": "a calculated one from the Materials Project"}, "values": {"host_band_gap_eV": 1.65, "stable_charges": [1, 0, -1], "transition_levels": [{"charges": "+1/0", "above_valence_band_eV": 1.28, "below_conduction_band_eV": 0.36}, {"charges": "0/-1", "above_valence_band_eV": 1.3, "below_conduction_band_eV": 0.34}]}, "ground_state": {"method": "r²SCAN+rVV10", "program": "our DFT code", "energy_above_hull_meV_per_atom": 6, "magnetic_order": "none"}, "notes_on_the_results": {"notes": ["Charges from +1 to −1 were calculated, in a supercell of 64 atoms whose images lie 9.7 Å apart. There, at one k-point, VASP relaxed twelve defect structures with PBEsol, and then, with r²SCAN+rVV10, the best at each charge that the defect held. A relaxation stops, often at its first step in the second functional, once it is predicted to gain under 4 meV more in the first or 8 meV in the second, and that gain is counted. One that runs out of steps may have up to 50 meV left. The size correction (after Kumagai and Oba) uses a static permittivity of 8.7 to 13.1 by axis. Of three sites it is on the one that is lowest at a charge of +1, by 0.83 and 0.89 eV in PBEsol. Its other charges were started only there, and on another site its levels may differ. Of the 15 sites that P has, only three were calculated.", "VASP then ran HSE06 on three of the defect's structures and on the perfect cell, with the atoms held. Those are the states that were stable in r²SCAN or might become so, and the hybrid hasn't tested any other charge. The valence-band top is the perfect cell's highest level, moved by r²SCAN's step from its k-point to the true top, and the gap of 1.6 eV is HSE06's by our DFT code.", "As the Fermi level rises through the gap, the defect's charge goes from +1 to 0, then −1. (+1/0) lies 1.28 eV above the valence-band top and 0.36 eV below the conduction-band bottom. (0/−1) lies 1.30 eV above the valence-band top and 0.34 eV below the conduction-band bottom.", "Counting from the valence-band top, the study from r²SCAN+rVV10's energies, in the same gap, has (+1/0) at 1.11 eV; (0/−1) at 1.24 eV.", "At a charge of +1, it has 2 P at 2.28 to 2.32 Å and 1 Ag at 2.74 Å, where P had 2 P at 2.17 Å and 1 Ag at 2.50 Å. At a charge of 0, with one unpaired electron and 71% of the atoms' spin on one Se and one P, it has 1 P at 2.24 Å and 1 Ag at 2.68 Å, where P had 2 P at 2.17 Å and 1 Ag at 2.50 Å, and lies 0.5 Å off the site. At a charge of −1, it has 1 P at 2.24 Å and 1 Ag at 2.63 Å, where P had 2 P at 2.17 Å and 1 Ag at 2.50 Å, and lies 0.9 Å off the site.", "The charge 0 is stable by only 0.01 eV, which is within this method's error, so it may not be stable at all."]}, "run_times": {"this_property": ["Our DFT code, r²SCAN single point (32 atoms, 18 k-points): 18 s on 4 vCPUs (Intel Xeon 6975P-C).", "Our DFT code, r²SCAN single point (32 atoms, 72 k-points): 4 s on one H100 GPU.", "Our DFT code, r²SCAN single point with band energies, 3 runs (32 atoms, 18 k-points): from 4 s (bands at 30 k-points) to 5 s (bands at 82 k-points) on one H100 GPU, summing to 14 s.", "Our DFT code, r²SCAN single point with band energies (32 atoms, 18 k-points, bands at 15 k-points): 47 s on 4 vCPUs (Intel Xeon 6975P-C).", "Our DFT code, r²SCAN single point with band energies, 2 runs (32 atoms): 8 s (18 k-points, bands at 15 k-points) and 19 s (30 k-points, bands at 4 k-points) on 16 vCPUs.", "Our DFT code, HSE06 single point with band energies (32 atoms, 18 k-points, bands at 4 k-points): 8.5 min on 32 vCPUs (Intel Xeon).", "Our DFT code, r²SCAN DFPT Γ-point phonons, permittivity and Born charges with their ground state (32 atoms, 48 k-points, 480-point k-mesh for the field's response in a reduced basis): 62 min on 32 vCPUs (AMD EPYC).", "pydefect, finite-size charge corrections, 13 runs: 2 to 4 s each on 4 vCPUs, summing to 33 s.", "Its runs, timed or not, include those on the perfect crystal, and the semilocal search for the defect's structures."]}}